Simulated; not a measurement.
{"title": "HCl breaking the Si–O back bond of (*O)₃SiF, on amorphous SiO₂ with 4.1 F per nm², at site 1", "sort": "cleavage of a back bond", "process": "chemical etching, by neutral molecules or atoms in a vacuum, with no ions, light or solvent", "equation": "(*O)₃SiF + HCl(g) → (*O)₂SiClF + *OH", "notation": "A star marks an atom that is bound to the rest of the solid, a dot a dangling bond, and (g) one molecule or atom in the gas.", "surface": "amorphous SiO₂ with 4.1 F per nm². The values are those of this slab's site 1 alone, and a glass's other sites can differ widely, even with the same formula.", "molecules": ["HCl, hydrogen chloride"], "series": [{"series": "A molecule breaks one of a surface atom's bonds (the proton's relay: none; the surface: amorphous SiO₂ with 4.1 F per nm²; the site: 1; the bond: to *O (a back bond); the atom's end groups: F; the atom's bonds to the solid: 3)", "what_changes": "the etchant", "here": "HCl"}, {"series": "A molecule breaks one of a surface atom's bonds (the etchant: HCl; the proton's relay: none; the atom's end groups: F; the atom's bonds to the solid: 3; the kind of bond: one to the solid)", "what_changes": "the surface and its site, and where an atom has unlike bonds the one that breaks", "here": "amorphous SiO₂ with 4.1 F per nm²; site 1; (*O)₃SiF; bond to *O (a back bond)"}, {"series": "A molecule breaks one of a surface atom's bonds (the etchant: HCl; the proton's relay: none; the surface: amorphous SiO₂ with 4.1 F per nm²; the site: 1; the atom's end groups at first: F; the kind of bond: one to the solid; the earlier steps' gas: HF)", "what_changes": "the number of earlier steps on that atom", "here": "0, (*O)₃SiF, bond to *O (a back bond)"}], "method": {"slab": "The slab was cut from a glass that the learned potential PET-MAD-S 1.6 quenched from the melt, and that r²SCAN+rVV10 relaxed to zero stress. Its lower part is held, and the cut bonds there are capped with H or OH. That potential chose which silanols to condense, and annealed the top, and r²SCAN+rVV10 then chose among several forms. F took the place of every silanol's OH, and one Si bears two. For this record DFT relaxed all but the 34 held atoms of the slab's 95 (Si₂₉H₆O₅₄F₆), in a periodic cell of 12.05 by 12.04 Å at 91° (1.45 nm²) that is 25 Å high. The cell's sides and the held atoms' places were set beforehand, with our DFT code, another plane-wave PAW code.", "dft": "Plane-wave PAW DFT in VASP 6.6.1, with a cutoff of 500 eV, the Γ point alone, Gaussian smearing of 0.01 eV and a dipole correction. Each gas is one molecule in a box, at the same cutoff. The PAW datasets are VASP's Cl_h, F_GW_new, H_GW, O_GW_new and Si, whose projectors are applied in real space on slabs. Structures were converged on r²SCAN+rVV10's own forces, to 0.03 eV/Å unless a doubt says otherwise, by our optimiser, in which a learned potential only chooses the next point. Each energy is then a single point from a fresh start, with its total moment held at a whole number. Where a closed shell on a slab had orbitals that polarise easily, or a narrow gap, a start with opposed moments was tried too, and a triplet if that won, if the gap was narrow or, in r²SCAN+rVV10, if one atom had filled and empty levels close together. A molecule with a small gap was tried at other total moments. Other methods began from r²SCAN+rVV10's moments, and on a slab kept an open shell's total. The lowest state is given, and that search can miss a lower one. The values in HSE06-D3(BJ), rev-vdW-DF2 and RPBE are such single points on r²SCAN+rVV10's structures, and not those methods' own minima or saddles. RPBE has no dispersion term, so can put a state that dispersion binds, as it does a large adsorbed molecule, far too high. Short launches in RPBE start each run, seed its spins, and print the charges of r²SCAN+rVV10's orbitals, which they then hold still. Their energies and forces, of which VASP can warn, aren't used. HSE06's exact exchange is on VASP's coarser grid (PRECFOCK = Fast), which by an estimate puts about 1% of such cases off by 0.02 to 0.05 eV, or over 10% of a small value.", "search": "Paths were searched with the potential PET-MAD (PET-MAD-S 1.6, learned from r²SCAN without spin), with D3(BJ) added. From 3 choices of reacting atoms it relaxed 107 poses with the bonds half made, tried to climb from 13 of them to saddles, and drove the bonds from 10 other starts, and found 15 paths, repeats included. 4 of the lowest paths were then tried in DFT. The record gives one that runs downhill from the gas if there is one, and otherwise the lowest, preferring those without side reactions. Each saddle has a negative curvature in DFT, and was followed down on both sides. A lower path, or another reaction altogether, may exist. Any barrier between the gas and the path's start wasn't searched for in DFT. Beside those counts, a second search from 31 new starts, with another learned potential, offered DFT no further path. The lowest product was also sought by a second search, from new starts.", "clusters": "A value “on a cluster” is the slab's in HSE06-D3(BJ), plus the named method's less HSE06-D3(BJ)'s on H6ClFO3Si2, which is cut from each structure around the reacting atoms, with H on its 5 cut bonds. A gas is its own cluster. Those runs are PySCF's, all-electron and scalar-relativistic (X2C), with density fitting and no counterpoise correction. The functionals are in x2c-TZVPPall with added diffuse functions, and the VV10 and rVV10 terms are evaluated on densities that were converged without them. CCSD(T) is on restricted Hartree–Fock orbitals in x2c-TZVPPall, with a frozen core, and without the empty natural orbitals that MP2 and HSE06 hardly fill. MP2 adds those orbitals and the step to x2c-QZVPPall with diffuse functions, without extrapolating. Whatever the cluster leaves out, such as most of a molecule's binding by dispersion, stays the hybrid's. As a test of the cut, the change from r²SCAN+rVV10 to HSE06-D3(BJ) in the barrier differs by 0.00 eV between cluster and slab, or 0% of that value. In six steps of deposition, ωB97M-V's values on a cluster lay a mean 0.07 eV (6%) from its values on the whole slab in our DFT code, mostly binding more, and 0.19 eV (25%) for one adsorption.", "zero_point_terms": "They are harmonic, from the vibrations of 8 atoms at and around the reacting bonds, with all the others held. DFT's are from central differences of 0.03 Å, which soften the turning of an X–H, so that a free H₂'s or HF's reads up to about 200i cm⁻¹. "}, "known_errors": ["Where 17 saddles from the same search were set against experiments, mostly for small molecules on silicon and metals, r²SCAN+rVV10's energy from the gas was off by 0.38 eV on average (70% of their mean size), and too low in 16. Against seven measured activation energies of eliminations from silanes, halodisilanes and germanes in the gas, r²SCAN+rVV10 with zero-point terms was off by 0.18 eV on average (8%), and missed our mark on the changes between like reactions (0.28 eV off, or about 100% of their mean size). On those molecules ωB97M-V (7%) and CCSD(T) (5%) met our marks. The highest step of one atom's removal didn't predict the measured activation energies of eight whole etches of Si and SiO₂, and missed our mark. Three of those, all by halogens or their atoms, had a stage for which no path to a stable product was found, and the other five were off by 0.8 eV on average (about 80%). These checks, and any counts of repeated searches, are from calculations in our DFT code, another code. The quickest 26 of 28 steps that were searched afresh in both codes had the same sort of outcome, though in one a search found only a part of the path. Their r²SCAN+rVV10 barriers and other energies differed by a mean 0.018 eV (under 2%), and by at most 0.05 eV but for two reaction energies (0.13 and 0.28 eV), whose searches probably found different products. The other 2 weren't compared.", "In a random 44 steps with a whole barrier, a harder search from another seed moved that by a mean 0.04 eV (3%), and lowered no highest saddle by over 0.05 eV, but in two it found only a barrier 0.3 or 0.5 eV (5 or 48%) higher. Of eight with a partial or stray path, it lowered one by 1.05 eV (75% of those barriers' mean). Of 11 with no barrier, it gave a saddle in one. ", "Energies are electronic ones, extrapolated to no smearing, with no zero-point, thermal or entropy terms and no spin–orbit coupling. They hold for this slab and coverage, and the slab's size wasn't varied for this case."], "reacting_bonds": {"mechanism_searched": "The reacting Si atom gains Cl, and the O atom from which it parts gains H.", "site_and_mechanism": "directly", "bonds_to_form": ["Si74–Cl96", "O63–H97"], "bonds_to_break": ["Cl96–H97", "Si74–O63"]}, "outcome": "One saddle was found on the path.", "values": [{"quantity": "barrier", "definition": "The energy of the saddle less that of the adsorbed complex. The path itself starts 0.04 eV above the latter, and no barrier between those two was calculated.", "eV": {"r²SCAN+rVV10": 1.5, "CCSD(T) on a cluster": 1.75, "HSE06-D3(BJ)": 1.54, "rev-vdW-DF2": 1.42, "RPBE": 1.46, "ωB97M-V on a cluster": 1.61}, "agreement": "The slab's 3 methods with dispersion span 0.12 eV, or 8% of r²SCAN+rVV10's value.", "zero_point_term_to_add_eV": {"r²SCAN+rVV10": 0.01}}, {"quantity": "saddle's energy from the gas", "definition": "The energy of the saddle less that of the reactants apart. It's negative where the saddle lies below the gas's level.", "eV": {"r²SCAN+rVV10": 1.22, "CCSD(T) on a cluster": 1.45, "HSE06-D3(BJ)": 1.22, "rev-vdW-DF2": 1.15, "RPBE": 1.55, "ωB97M-V on a cluster": 1.31}, "agreement": "The slab's 3 methods with dispersion agree on the sign, and span 0.07 eV, or 6% of r²SCAN+rVV10's value. RPBE, without dispersion, has the same sign as r²SCAN+rVV10.", "zero_point_term_to_add_eV": {"r²SCAN+rVV10": 0.05}}, {"quantity": "reverse barrier", "definition": "The energy of the saddle less that of the path's end.", "eV": {"r²SCAN+rVV10": 1.88, "CCSD(T) on a cluster": 2.06, "HSE06-D3(BJ)": 1.95, "rev-vdW-DF2": 1.84, "RPBE": 2.25, "ωB97M-V on a cluster": 1.98}, "agreement": "The slab's 3 methods with dispersion span 0.11 eV, or 6% of r²SCAN+rVV10's value.", "zero_point_term_to_add_eV": {"r²SCAN+rVV10": -0.06}}, {"quantity": "largest rise", "definition": "Each method's own largest rise from one state to a later one, between the reactants and the products, among the states that it calculated. In r²SCAN+rVV10 it's from the adsorbed complex to the saddle.", "eV": {"r²SCAN+rVV10": 1.5, "CCSD(T) on a cluster": 1.75, "HSE06-D3(BJ)": 1.54, "rev-vdW-DF2": 1.42, "RPBE": 1.55, "ωB97M-V on a cluster": 1.61}, "agreement": "The slab's 3 methods with dispersion span 0.12 eV, or 8% of r²SCAN+rVV10's value.", "zero_point_term_to_add_eV": {"r²SCAN+rVV10": 0.01}}, {"quantity": "adsorption energy", "definition": "The energy of the adsorbed complex less that of the reactants apart. It's negative where the gas binds, before it reacts. Only places near the reacting sites were searched.", "eV": {"r²SCAN+rVV10": -0.28, "CCSD(T) on a cluster": -0.3, "HSE06-D3(BJ)": -0.31, "rev-vdW-DF2": -0.26, "RPBE": 0.1, "ωB97M-V on a cluster": -0.3}, "agreement": "The slab's 3 methods with dispersion agree on the sign, and span 0.05 eV, or 18% of r²SCAN+rVV10's value. RPBE, without dispersion, has the opposite sign to r²SCAN+rVV10.", "zero_point_term_to_add_eV": {"r²SCAN+rVV10": 0.03}}, {"quantity": "reaction energy", "definition": "The energy of the path's end less that of the reactants apart. It's negative where the step releases energy. The product is the minimum in which this path ends, and may not be the lowest.", "eV": {"r²SCAN+rVV10": -0.67, "CCSD(T) on a cluster": -0.6, "HSE06-D3(BJ)": -0.73, "rev-vdW-DF2": -0.69, "RPBE": -0.7, "ωB97M-V on a cluster": -0.66}, "agreement": "The slab's 3 methods with dispersion agree on the sign, and span 0.06 eV, or 9% of r²SCAN+rVV10's value. RPBE, without dispersion, has the same sign as r²SCAN+rVV10.", "zero_point_term_to_add_eV": {"r²SCAN+rVV10": 0.11}}, {"quantity": "reaction energy to the lowest product found", "definition": "The same equation's energy, to the lowest product of a separate search over sites and conformers, which a learned potential proposed and DFT relaxed. No path to that product was calculated. This case's series take this value. Its route or site: directly. In it Si74 is bonded to F94, O77, O63 and Cl96; O78 is bonded to H97 and Si71; Cl96 is bonded to Si74; H97 is bonded to O78.", "eV": {"r²SCAN+rVV10": -0.75, "HSE06-D3(BJ)": -0.86, "rev-vdW-DF2": -0.76, "RPBE": -0.7}, "agreement": "The slab's 3 methods with dispersion agree on the sign, and span 0.11 eV, or 15% of r²SCAN+rVV10's value. RPBE, without dispersion, has the same sign as r²SCAN+rVV10."}], "rate_constants": {"about": "log₁₀ of rates in s⁻¹ over one saddle at one site, by harmonic transition-state theory. Each takes its method's energies, and r²SCAN+rVV10's quantum vibrations of the atoms that the zero-point terms cover, with those under 50 cm⁻¹ raised to that. The spread is that of the methods with dispersion. It isn't the whole error, since tunnelling, other paths, anharmonic motion and the other atoms' entropy are left out. None is given where a barrier is too low for the theory, or from a molecule that the method binds by under 3kT. They haven't been checked against measurements, and aren't rates of growth or etching.", "tables": [{"of": "From the gas over the saddle. It's for a free site and an ideal gas at 1 Torr, and holds while adsorbed molecules mostly desorb again. None is given where they would mostly fill the site.", "rates": [{"celsius": 25, "log10_per_second": {"r²SCAN+rVV10": -18.9, "CCSD(T) on a cluster": -22.9, "HSE06-D3(BJ)": -19.0, "rev-vdW-DF2": -17.8, "RPBE": -24.6, "ωB97M-V on a cluster": -20.5}, "spread_in_decades": 5.1}, {"celsius": 250, "log10_per_second": {"r²SCAN+rVV10": -9.8, "CCSD(T) on a cluster": -12.1, "HSE06-D3(BJ)": -9.9, "rev-vdW-DF2": -9.2, "RPBE": -13.1, "ωB97M-V on a cluster": -10.7}, "spread_in_decades": 2.9}, {"celsius": 600, "log10_per_second": {"r²SCAN+rVV10": -4.9, "CCSD(T) on a cluster": -6.3, "HSE06-D3(BJ)": -4.9, "rev-vdW-DF2": -4.5, "RPBE": -6.8, "ωB97M-V on a cluster": -5.4}, "spread_in_decades": 1.8}]}, {"of": "From the adsorbed complex over the saddle. The molecule can desorb instead, so this doesn't rank gases by how readily they react.", "rates": [{"celsius": 25, "log10_per_second": {"r²SCAN+rVV10": -14.2, "CCSD(T) on a cluster": -18.4, "HSE06-D3(BJ)": -14.8, "rev-vdW-DF2": -12.8, "RPBE": null, "ωB97M-V on a cluster": -16.1}, "spread_in_decades": 5.6}, {"celsius": 250, "log10_per_second": {"r²SCAN+rVV10": -3.5, "CCSD(T) on a cluster": -5.8, "HSE06-D3(BJ)": -3.8, "rev-vdW-DF2": -2.6, "RPBE": null, "ωB97M-V on a cluster": -4.5}, "spread_in_decades": 3.2}, {"celsius": 600, "log10_per_second": {"r²SCAN+rVV10": 2.2, "CCSD(T) on a cluster": 0.8, "HSE06-D3(BJ)": 2.0, "rev-vdW-DF2": 2.7, "RPBE": null, "ωB97M-V on a cluster": 1.6}, "spread_in_decades": 1.9}]}, {"of": "Backwards from the path's end over the saddle.", "rates": [{"celsius": 25, "log10_per_second": {"r²SCAN+rVV10": -19.1, "CCSD(T) on a cluster": -22.0, "HSE06-D3(BJ)": -20.2, "rev-vdW-DF2": -18.3, "RPBE": -25.3, "ωB97M-V on a cluster": -20.6}, "spread_in_decades": 3.7}, {"celsius": 250, "log10_per_second": {"r²SCAN+rVV10": -6.0, "CCSD(T) on a cluster": -7.6, "HSE06-D3(BJ)": -6.6, "rev-vdW-DF2": -5.5, "RPBE": -9.5, "ωB97M-V on a cluster": -6.8}, "spread_in_decades": 2.1}, {"celsius": 600, "log10_per_second": {"r²SCAN+rVV10": 1.0, "CCSD(T) on a cluster": 0.0, "HSE06-D3(BJ)": 0.6, "rev-vdW-DF2": 1.2, "RPBE": -1.1, "ωB97M-V on a cluster": 0.5}, "spread_in_decades": 1.2}]}]}, "states": {"about": "All of these are r²SCAN+rVV10's, unless a key names another method. An atom's number is its place in the cell, and a bonded neighbour is any atom within about 1.3 times the sum of the covalent radii, which at a saddle can be a mere contact. Energies count from the surface before the step, with any arriving gas far away. An imaginary wavenumber is from DFT's curvature along a direction that the optimiser's model gave, so its size is roughly a lower limit. Stiff vibrations are the harmonic ones above 1300 cm⁻¹, of the atoms around the reacting bonds alone. A slab's gap and edges are those of the whole thin slab at its k-points, surface states and underside included, so they aren't the material's own. Where a molecule has no bound empty level, its LUMO is a state of its box. The dipole is the whole cell's, and is positive where its positive end is on top. Bader's charges are from VASP's smooth valence density, in basins that critic2 found, and in tests lay up to 0.23 e from those of our DFT code (about 6% of Si's, and 10% of H's). ", "in_order": [{"state": "the surface before the step", "is": "a minimum", "lengths_Å": {"Si74–O63": 1.64}, "bonded_neighbours_Å": {"O63": "Si48 1.62, Si74 1.64", "Si74": "F94 1.56, O77 1.61, O78 1.62, O63 1.64"}, "bader_charges_e": {"O63": -1.62, "Si74": 3.26}, "gap_eV": {"r²SCAN+rVV10": 6.49, "HSE06-D3(BJ)": 7.63}, "band_edges_from_the_vacuum_eV": {"r²SCAN+rVV10": {"highest_filled": -8.84, "lowest_empty": -2.35}, "HSE06-D3(BJ)": {"highest_filled": -9.82, "lowest_empty": -2.19}}, "dipole_e_Å": -0.9, "angles_deg": {"Si74–O63–Si48": 125}}, {"state": "the arriving gas", "is": "a molecule of HCl", "lengths_Å": {"Cl96–H97": 1.28}, "stiff_vibrations_per_cm": [2979], "bonded_neighbours_Å": {"Cl96": "H97 1.28", "H97": "Cl96 1.28"}, "bader_charges_e": {"Cl96": -0.3, "H97": 0.3}, "homo_lumo_gap_eV": {"r²SCAN+rVV10": 7.79, "HSE06-D3(BJ)": 8.3}}, {"state": "the adsorbed complex", "is": "a minimum off the path, the lowest that was found with the gas whole, which may lie at another site", "energy_eV": -0.28, "lengths_Å": {"Cl96–H97": 1.28, "H97–F92": 2.13, "Cl96–O56": 3.23}, "stiff_vibrations_per_cm": [2914], "bonded_neighbours_Å": {"O56": "Si62 1.63, Si41 1.64", "F92": "Si72 1.57", "Cl96": "H97 1.28", "H97": "Cl96 1.28"}, "bader_charges_e": {"O56": -1.62, "F92": -0.83, "Cl96": -0.31, "H97": 0.31, "sum over the atoms from the gas": 0.01}, "gap_eV": {"r²SCAN+rVV10": 6.16, "HSE06-D3(BJ)": 7.05}, "dipole_e_Å": -0.83}, {"state": "the path's start", "is": "a minimum", "energy_eV": -0.24, "lengths_Å": {"Si74–Cl96": 4.12, "O63–H97": 1.97, "Cl96–H97": 1.29, "Si74–O63": 1.65}}, {"state": "the saddle", "is": "a saddle", "energy_eV": 1.22, "lengths_Å": {"Si74–Cl96": 2.44, "O63–H97": 1.07, "Cl96–H97": 1.72, "Si74–O63": 1.82}, "angles_deg": {"H97–Cl96–Si74": 60, "O63–Si74–Cl96": 73, "Cl96–H97–O63": 133, "Si74–O63–H97": 94}, "stiff_vibrations_per_cm": [2132], "bonded_neighbours_Å": {"O63": "H97 1.07, Si48 1.67, Si74 1.82", "Si74": "F94 1.58, O77 1.61, O78 1.66, O63 1.82, Cl96 2.44", "Cl96": "Si74 2.44", "H97": "O63 1.07"}, "bader_charges_e": {"O63": -1.56, "Si74": 3.22, "Cl96": -0.66, "H97": 0.63, "sum over the atoms from the gas": -0.03}, "gap_eV": {"r²SCAN+rVV10": 5.37, "HSE06-D3(BJ)": 6.26}, "dipole_e_Å": -1.21}, {"state": "the path's end", "is": "a minimum", "energy_eV": -0.67, "lengths_Å": {"Si74–Cl96": 2.0, "O63–H97": 0.96, "Cl96–H97": 4.18, "Si74–O63": 4.29}, "stiff_vibrations_per_cm": [3859], "bonded_neighbours_Å": {"O63": "H97 0.96, Si48 1.61", "Si74": "F94 1.57, O78 1.60, O77 1.62, Cl96 2.00", "Cl96": "Si74 2.00", "H97": "O63 0.96"}, "bader_charges_e": {"O63": -1.46, "Si74": 3.2, "Cl96": -0.74, "H97": 0.67, "sum over the atoms from the gas": -0.07}, "gap_eV": {"r²SCAN+rVV10": 6.52, "HSE06-D3(BJ)": 7.55}, "dipole_e_Å": -0.89}]}, "structures": {"about": "Positions in Å of the reacting groups and the atoms that hold them, with the vacuum along +z. The minima and saddles are r²SCAN+rVV10's. The slab is periodic in its plane, so two bonded atoms may be printed a cell apart.", "the path's start": "Si48 7.61 2.44 11.97; O63 7.10 2.81 13.48; Si74 7.39 1.91 14.82; O77 6.20 0.83 14.93; O78 8.76 1.06 14.85; F94 7.30 2.88 16.05; Cl96 4.63 4.86 14.03; H97 5.64 4.09 13.81", "the saddle": "Si48 7.66 2.42 11.91; O63 7.08 2.76 13.44; Si74 7.28 1.94 15.05; O77 6.16 0.78 15.06; O78 8.61 1.05 14.62; F94 7.78 2.46 16.45; Cl96 5.52 3.63 15.29; H97 6.27 3.39 13.77", "the path's end": "Si48 7.50 2.58 11.98; O63 6.81 3.34 13.22; Si74 8.12 0.54 16.20; O77 7.04 0.22 15.03; O78 9.61 0.27 15.69; F94 7.85 -0.43 17.41; Cl96 7.87 2.43 16.82; H97 5.85 3.37 13.28"}, "notes_on_the_results": {"doubts": ["This is one patch of 1.5 nm² of one glass, whose sites differ from each other and from other patches'. It has strained small rings, and hollows about 5 Å deep. Its highest filled level lies at its back."]}, "run_times": ["search for the lowest product with the learned potential PET-MAD and D3(BJ) (97 atoms): 528 s on 16 vCPUs (AMD EPYC).", "search for the step's paths with the learned potential PET-MAD and D3(BJ) (97 atoms): 1,238 s on 16 vCPUs (AMD EPYC).", "starts for a second search with the learned potential PET-MAD and D3(BJ) (97 atoms): 506 s on 8 vCPUs (AMD EPYC).", "searches for saddles and their ends with a learned potential, and not DFT (97 atoms): 46 s on one shared H100.", "first guesses at the step's saddles with the learned potential PET-MAD and D3(BJ) (97 atoms): 376 s on 16 vCPUs (AMD EPYC).", "relaxations with a learned potential, and not DFT (97 atoms): 71 s on one shared H100.", "checks of the proposed structures with the learned potential PET-MAD and D3(BJ) (97 atoms): 24 s on 8 vCPUs (AMD EPYC).", "single points of a molecule or a capped cluster in HSE06-D3(BJ), ωB97M-V, r²SCAN+rVV10, in a triple-zeta basis, in PySCF, 5 runs (2 to 13 atoms): 6 to 89 s each on 8 vCPUs (AMD EPYC, Intel Xeon).", "CCSD(T) of a molecule or a capped cluster in a triple-zeta basis, with MP2 in a quadruple-zeta one, in PySCF, 2 runs (2 to 11 atoms): 8 to 88 s each on 8 vCPUs (AMD EPYC, Intel Xeon).", "CCSD(T) of a molecule or a capped cluster in a triple-zeta basis, with MP2 in a quadruple-zeta one, in PySCF, 3 runs (13 atoms): 178 to 187 s each on 16 vCPUs (AMD EPYC, Intel Xeon)."]}